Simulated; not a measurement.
{"fragment": "COOH", "formula": "CHO2", "face": "Mo₃Si(110)", "about": "Part of a network of reactions for the thermal atomic layer deposition of Mo3Si on itself. The slab was cut from the crystal at rev-vdW-DF2's lattice (a = 4.891 Å), and is 6.7 Å thick, with its lowest 44% of atoms held and Si outermost. In rev-vdW-DF2 it had the lowest surface energy of 15 endings of 5 low-index faces that aren't polar, each in its smallest cell, at chemical potentials midway between those of the film's equilibria with its two neighbouring solids. In rev-vdW-DF2's tests of this slab with Cl, CO and an adatom, a finer k-mesh than the energies' moved an energy of adsorption by up to 0.008 eV (0.5%), a wider cell (where the site was the same) by 0.005 eV (0.3%), and more held layers by 0.05 eV (3.1%), where the percentages are of those energies' mean size.", "method": "Plane-wave PAW DFT. rev-vdW-DF2 made the structures and vibrations, from starts that learned potentials proposed, and r²SCAN+rVV10, optB88-vdW and RPBE are single points on those structures. optB88-vdW is close kin to rev-vdW-DF2, so their agreement shows little, and RPBE has no dispersion, so it binds large fragments too weakly. A star marks what is adsorbed. Each fragment is alone in its cell on a clean face, where a film that grows is crowded and rough. Energies are electronic, with no zero-point energy unless they say so. The slab is Mo48Si24, with its lowest 32 atoms held, in a cell of 1.35 nm² by 22.5 Å, with a dipole correction. Its k-mesh is 2×2 shifted for structures and 3×3 shifted for energies, which are extrapolated from a Gaussian smearing of 0.2 eV. Each energy had a search for lower electronic states. rev-vdW-DF2's also tested for a magnet, and the other methods have spin only where it found one. Free molecules and solids were relaxed in rev-vdW-DF2 too, in cells and meshes of their own, and each method has one cutoff for them and the slab. Atoms count as bonded within 1.22 times the sum of their covalent radii plus 0.1 Å, and hollows of different stacking aren't told apart. Wavenumbers are with the slab held still, so by the reduced mass the stretch of a bond to one of its atoms is too low, by up to about half where that atom is much the lighter.", "search": "The learned potential PET-MAD relaxed 112 starts, which were made by docking it at random sites. It then tried 64 changes to the lowest. Another learned potential relaxed 144 more starts. DFT relaxed 5 of the proposed structures.", "known_errors": ["Against 9 binding energies of H, O and small molecules on Ru, Rh and Ir, derived from measurements, the mean absolute error was 0.33 eV (29% of the mean size) in rev-vdW-DF2, 0.49 (43%) in r²SCAN+rVV10, 0.33 (29%) in optB88-vdW and 0.29 (25%) in RPBE. In rev-vdW-DF2, all of them were too strong. RPBE's error is mostly that of NH₃ and two alkanes, which it binds too weakly or not at all. In rev-vdW-DF2, 7 differences between them of over 0.2 eV (0.61 on average) were 25% off, and 100% had the right sign. So rev-vdW-DF2 missed our pass mark (0.2 eV and 25%, with differences under 50% off and 85% right in sign). Trends between faces are barely tested. No measured case had a halogen, a precursor or a large ligand, or was on Mo or a compound.", "A random 75 early fragments were searched again, about three times as hard and from another seed. In rev-vdW-DF2 that found a state over 0.1 eV lower (3% of a mean formation energy) in 6 of them, by at most 0.8 eV. The larger ones among them had had about 50 to 65 starts on PET-MAD, where later ones have 112."], "first_starts_that_became_something_else_on_PET-MAD": {"CO* + OH*": 15}, "formation_energy_eV": {"reaction": "2 H2O(g) + CH4(g) → COOH* + 3.5 H2(g)", "rev-vdW-DF2": 1.38, "r²SCAN+rVV10": 1.64, "optB88-vdW": 1.3, "RPBE": 2.16, "range": "0.86 eV, 53% of their mean size (0.34 eV without RPBE)", "signs": "agree"}, "in_rev-vdW-DF2": {"bonded": "O to 1 Si; C to 1 Mo and 1 Si", "bonds_to_the_slab_Å": {"O1–Si(s)": [1.83], "C2–Mo(s)": [2.17], "C2–Si(s)": [2.43]}, "own_bonds_Å": {"O1–C2": 1.3, "C2–O3": 1.33, "O3–H4": 0.98}, "bader_charge_e": -0.75, "bader_charges_e": {"O1": -1.29, "C2": 1.05, "O3": -1.09, "H4": 0.57}, "work_function_eV": {"clean": 4.7, "with_it": 4.78}, "d_band_centre_of_the_bonded_atoms_when_clean_eV": -0.28, "largest_move_of_a_slab_atom_Å": 0.12, "poses_and_their_eV_above_it_on_the_structures_mesh": [["O to 1 Si; C to 1 Mo and 1 Si", 0.0], ["O to 1 Mo; C to 1 Si", 0.11], ["O to 1 Si; C to 1 Mo", 0.14], ["O to 1 Mo; C to 1 Mo", 0.2], ["O to 1 Mo (×2); C to 1 Mo and 1 Si", 0.4]], "structure_Å": "O1 0.00 0.00 1.77; C2 -1.24 0.33 1.55; O3 -1.89 0.57 2.68; H4 -2.81 0.82 2.44; Si(s) 0.52 -0.46 0.08; Mo(s) -1.89 0.44 -0.52"}, "run_times": ["a search for a fragment's poses with the learned potential PET-MAD (76 atoms): 528 s on 16 vCPUs (AMD EPYC).", "relaxations with a learned potential, and not DFT (76 atoms): 28 s on one shared H100.", "rev-vdW-DF2 relaxation of a slab, 6 runs (72 to 76 atoms): 31 to 121 s each on 16 vCPUs (AMD EPYC).", "rev-vdW-DF2 single point on a slab, with a search for lower electronic states, 3 runs (72 to 76 atoms): 19 to 395 s each on 16 vCPUs (AMD EPYC).", "r²SCAN+rVV10 single point on a slab, with a search for lower electronic states, 2 runs (72 to 76 atoms): 95 to 171 s each on 16 vCPUs (AMD EPYC).", "optB88-vdW single point on a slab, with a search for lower electronic states, 2 runs (72 to 76 atoms): 30 to 74 s each on 16 vCPUs (AMD EPYC).", "RPBE single point on a slab, with a search for lower electronic states, 2 runs (72 to 76 atoms): 39 to 57 s each on 16 vCPUs (AMD EPYC).", "rev-vdW-DF2 force constants of an adsorbate by finite differences in the DFT code (76 atoms): 313 s on 16 vCPUs (AMD EPYC)."]}